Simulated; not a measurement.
{"formula": "CsRb2TcCl8", "space_group": "P2/m", "property": "effective masses", "method": {"name": "r²SCAN+rVV10 without spin–orbit coupling or phonons, as the bare bands' conductivity masses, averaged over each edge's carriers at 300 K", "program": "The DFT code and BoltzTraP2 26.3.1", "known_error": "We have no test on magnets, whose masses depend strongly on the functional."}, "notes": ["A carrier's mass is the harmonic mean over directions.", "The distance to the next band is the least at one k-point, among the states within 0.1 eV of the edge.", "The moments are held in their order, which a real crystal may have lost at 300 K. Another order, even of nearly the same energy, can halve or double a heavy mass.", "Values are capped at 50 mₑ. A heavier mass is only rough, and the interpolation's noise can make it far too light.", "The remaining notes are on the crystal's structure and ground state.", "Without a U, the gap in r²SCAN+rVV10 of a compound with moments on an open d shell can be several times too narrow.", "r²SCAN+rVV10 can choose the wrong magnetic order, or give one to a crystal that really has none."], "caution": "Some of these results are doubtful; see the notes after them.", "values": {"electron_mass_mₑ": 0.41, "electron_masses_by_direction_mₑ": {"along a": 0.14, "along b": "over 50", "normal to the ab plane": "over 50"}, "electron_density_of_states_mass_mₑ": 4.5, "effective_density_of_conduction_states_at_300_K_per_cm3": 2.4e+20, "distance_to_the_next_conduction_band_of_its_spin_eV": 0.86, "hole_mass_mₑ": 0.31, "hole_masses_by_direction_mₑ": {"along a": 0.1, "along b": "over 50", "normal to the ab plane": "over 50"}, "hole_density_of_states_mass_mₑ": 4.3, "effective_density_of_valence_states_at_300_K_per_cm3": 2.2e+20, "distance_to_the_next_valence_band_of_its_spin_eV": 0.11}, "structure": {"cell": {"a": 5.726, "b": 6.856, "c": 9.199, "beta": 106.15}, "sites": [["Cs", "1a", 0, 0, 0], ["Rb", "2n", 0.3556, 0.5, 0.6853], ["Tc", "1c", 0, 0, 0.5], ["Cl", "2m", 0.3453, 0, 0.7139], ["Cl", "2n", 0.2329, 0.5, 0.0015], ["Cl", "4o", 0.1668, 0.2427, 0.3763]], "relaxed_in": "r²SCAN+rVV10", "starting_structure": "a calculated one from the Alexandria database"}, "ground_state": {"method": "r²SCAN+rVV10", "program": "dft", "energy_above_hull_meV_per_atom": 63, "magnetic_order": "antiferromagnetic"}, "notes_on_the_results": {"notes": ["Electrons: 0.14 mₑ along a, over 1400 along b and over 1400 normal to the ab plane, with a harmonic mean of 0.41. Their density-of-states mass, with all bands and valleys, is 4.51 mₑ. At the edge's own wavevector, the next band of its spin lies 0.96 eV higher. Among the states within 0.1 eV of the edge, that vertical distance falls to about 0.86 eV.", "Holes: 0.10 mₑ along a, over 120 along b and over 120 normal to the ab plane, with a harmonic mean of 0.31. Their density-of-states mass, with all bands and valleys, is 4.26 mₑ. At the edge's own wavevector, the next band of its spin lies 0.19 eV lower. Among the states within 0.1 eV of the edge, that vertical distance falls to about 0.11 eV.", "The gap of these bands, 0.84 eV, is well under HSE06's, 1.81, so a light band's mass is probably too light.", "The magnetic cell is twice as large as the crystal's primitive cell. That folds the bands, so the next band can be the same one, brought from another wavevector."]}, "run_times": {"this_property": ["r²SCAN+rVV10 single point with band energies, 7 runs (24 atoms, 120 k-points, spin-polarised): from 56 s (bands at 26 k-points) to 4.2 min (bands at 320 k-points) on 16 vCPUs (Intel Xeon), summing to 16 min.", "BoltzTraP2, band interpolation and Boltzmann transport (24 atoms, 10 bands, 697 irreducible k-points): 18 s on 4 vCPUs (AMD EPYC).", "Together these used 4.3 vCPU-hours."]}}